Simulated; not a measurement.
{"formula": "Sr2MnO3F", "space_group": "P4/nmm", "property": "effective masses", "method": {"name": "r²SCAN+U without spin–orbit coupling or phonons, as the bare bands' conductivity masses, averaged over each edge's carriers at 300 K", "program": "The DFT code and BoltzTraP2 26.3.1"}, "notes": ["A carrier's mass is the harmonic mean over directions.", "The distance to the next band is the least at one k-point, among the states within 0.1 eV of the edge.", "The moments are held in their order, which a real crystal may have lost at 300 K. Another order, even of nearly the same energy, can halve or double a heavy mass.", "Values are capped at 50 mₑ. A heavier mass is only rough, and the interpolation's noise can make it far too light.", "These masses can depend strongly on the U, and with the same U two codes differed by a quarter in one of our tests. Real carriers in such a crystal may hop as small polarons, which are left out.", "The remaining notes are on the crystal's structure and ground state.", "In our tests on oxides, the gap in r²SCAN with a U missed measured ones by 0.5 eV on average, and was about as often too wide as too narrow.", "r²SCAN+U can choose the wrong magnetic order, or give one to a crystal that really has none."], "caution": "Some of these results are doubtful; see the notes after them.", "values": {"electron_mass_mₑ": 1.3, "electron_masses_by_direction_mₑ": {"in the ab plane": 0.89, "along c": "over 50"}, "electron_density_of_states_mass_mₑ": 2.8, "effective_density_of_conduction_states_at_300_K_per_cm3": 1.2e+20, "distance_to_the_next_conduction_band_of_its_spin_eV": 0.0, "hole_mass_mₑ": 7.9, "hole_masses_by_direction_mₑ": {"in the ab plane": 5.3, "along c": "over 50"}, "hole_density_of_states_mass_mₑ": 8.9, "effective_density_of_valence_states_at_300_K_per_cm3": 6.6e+20, "distance_to_the_next_valence_band_of_its_spin_eV": 0.0}, "structure": {"origin_choice": 2, "cell": {"a": 3.779, "c": 13.513}, "sites": [["Sr", "2c", 0.25, 0.25, 0.0989], ["Sr", "2c", 0.25, 0.25, 0.3783], ["Mn", "2c", 0.25, 0.25, 0.7662], ["O", "2c", 0.25, 0.25, 0.9172], ["O", "4f", 0.75, 0.25, 0.2558], ["F", "2c", 0.25, 0.25, 0.5632]], "relaxed_in": "r²SCAN+U (U = 1.7 eV on Mn)", "starting_structure": "a calculated one from the Open Quantum Materials Database"}, "ground_state": {"method": "r²SCAN+U", "program": "dft", "energy_above_hull_meV_per_atom": 27, "magnetic_order": "antiferromagnetic", "kind_of_order_is_decided_in_this_method": false}, "notes_on_the_results": {"notes": ["Electrons: 0.89 mₑ in the ab plane and 1300 along c, with a harmonic mean of 1.33. Their density-of-states mass, with all bands and valleys, is 2.84 mₑ. At the edge's own wavevector, the next band of its spin lies 0.01 eV higher. Among the states within 0.1 eV of the edge, that vertical distance falls to zero.", "Holes: 5.33 mₑ in the ab plane and 180 along c, with a harmonic mean of 7.88. Their density-of-states mass, with all bands and valleys, is 8.85 mₑ. At the edge's own wavevector, the next band of its spin lies 0.10 eV lower. Among the states within 0.1 eV of the edge, that vertical distance falls to zero.", "The gap of these bands, 1.32 eV, is well under HSE06's, 2.79, but HSE06 can overstate the gaps of such compounds, so either may be the nearer.", "The magnetic cell is twice as large as the crystal's primitive cell. That folds the bands, so the next band can be the same one, brought from another wavevector."], "on_the_method": {"known_error": "We have no test on magnets or on bands as narrow as its holes', whose masses depend strongly on the functional and the U, and whose real carriers often hop as small polarons."}}, "run_times": {"this_property": ["r²SCAN+U single point with band energies, 6 runs (28 atoms, 256 k-points, spin-polarised): from 43 s (bands at 38 k-points) to 2.3 min (bands at 320 k-points) on 16 vCPUs (AMD EPYC), summing to 8.5 min.", "BoltzTraP2, band interpolation and Boltzmann transport (28 atoms, 8 bands, 354 irreducible k-points): 5 s on 4 vCPUs (Intel Xeon).", "Together these used 2.3 vCPU-hours."]}}